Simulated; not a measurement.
{"material": "amorphous Ge₄₄Sb₂₁S₂₃Se₁₂", "nominal_atomic_percent": {"Ge": 44.0, "S": 23.0, "Sb": 21.0, "Se": 12.0}, "how_its_cells_were_made": "A learned potential (a NEP) cooled 6 melts of about 100 atoms (starting temperature 1200 K) at 0.7 K/ps, under 0.3 GPa, and another, PET-MAD, annealed them. VASP, in r²SCAN+rVV10 without spin, then relaxed each glass's atoms and volume at 0 K. The melts were cooled under a load, which was chosen to bring six trial glasses near their measured densities. So fast a quench leaves more disorder than a real glass has, and the composition may really crystallise or unmix.", "cell": "Number 2 of 6. One cell's values scatter about the glass's.", "atoms_in_the_cell": {"Ge": 45, "S": 24, "Sb": 22, "Se": 12}, "structure": {"method": "A learned potential's quench, last relaxed in r²SCAN+rVV10 by our DFT code.", "cubic_cell_side_angstrom": 13.882, "positions_angstrom": {"Ge": [[13.86, 1.32, 11.59], [10.08, 11.62, 9.29], [9.45, 4.12, 7.32], [13.51, 7.09, 13.76], [6.17, 8.19, 3.64], [7.16, 10.05, 2.41], [4.05, 7.17, 6.64], [11.32, 7.15, 0.97], [4.95, 1.11, 5.85], [5.91, 1.46, 13.38], [3.33, 12.1, 7.72], [9.57, 0.26, 11.3], [10.57, 3.31, 13.73], [2.88, 2.1, 1.12], [0.83, 9.43, 4.16], [11.03, 5.74, 11.12], [7.43, 1.6, 6.01], [12.12, 4.23, 3.12], [11.19, 10.23, 7.5], [7.55, 11.62, 6.5], [0.01, 7.16, 3.63], [9.52, 10.26, 11.29], [4.39, 4.75, 5.83], [4.92, 12.98, 4.36], [1.75, 1.58, 8.4], [9.04, 2.79, 11.71], [7.32, 12.8, 11.34], [6.37, 12.43, 2.4], [10.0, 5.74, 13.39], [2.43, 12.62, 12.47], [3.23, 2.73, 4.82], [10.67, 1.48, 7.87], [2.41, 9.31, 10.04], [4.53, 9.16, 5.13], [10.54, 7.21, 9.19], [2.95, 13.48, 0.87], [2.79, 8.75, 12.45], [0.88, 1.57, 4.47], [8.72, 13.49, 5.31], [0.29, 11.36, 12.18], [4.71, 11.75, 11.53], [7.17, 5.0, 8.07], [5.13, 11.29, 6.13], [12.75, 13.29, 12.78], [9.66, 12.71, 3.17]], "S": [[10.36, 6.3, 7.14], [7.44, 2.47, 0.69], [1.08, 9.67, 6.4], [13.65, 13.63, 0.96], [11.14, 13.6, 9.66], [1.97, 3.77, 7.46], [7.38, 5.16, 10.32], [10.79, 13.65, 6.19], [8.44, 3.45, 5.09], [1.01, 0.44, 6.42], [4.28, 10.51, 9.51], [12.21, 8.6, 8.71], [5.26, 13.26, 0.45], [2.12, 0.73, 11.41], [1.21, 5.91, 5.08], [7.81, 6.82, 4.37], [5.24, 3.85, 7.77], [6.26, 1.0, 11.24], [11.46, 9.41, 12.04], [4.14, 2.8, 13.23], [10.58, 13.2, 13.17], [8.26, 13.29, 1.55], [10.55, 3.71, 10.2], [4.41, 2.44, 2.82]], "Sb": [[11.25, 6.73, 3.63], [2.51, 12.54, 3.34], [0.74, 9.51, 0.15], [5.97, 4.6, 1.11], [10.83, 9.72, 0.59], [13.71, 5.69, 11.5], [2.06, 7.1, 8.52], [6.49, 4.81, 3.99], [12.2, 13.81, 3.05], [0.66, 3.63, 1.93], [5.91, 7.1, 10.49], [8.96, 9.33, 6.31], [1.5, 6.31, 1.57], [8.01, 9.41, 13.83], [13.36, 11.61, 6.66], [7.49, 6.58, 13.42], [3.13, 9.77, 2.87], [13.78, 4.93, 6.91], [12.64, 11.07, 3.95], [9.65, 10.03, 3.56], [13.27, 3.42, 13.23], [3.62, 5.36, 10.22]], "Se": [[8.66, 8.59, 9.69], [4.81, 9.85, 13.08], [7.7, 11.89, 8.95], [4.63, 6.69, 2.61], [12.7, 3.05, 5.25], [4.7, 0.29, 8.1], [10.39, 2.81, 2.22], [13.47, 2.35, 9.53], [6.25, 7.35, 7.72], [8.15, 1.54, 8.29], [0.6, 10.88, 9.85], [3.18, 6.4, 12.65]]}}, "density": {"method": "The volume that VASP's r²SCAN+rVV10 gave after the learned potential's quench.", "known_error": "It was about 4% under the measured density in 32 chalcogenide glasses and films.", "g_per_cm3": 4.76}, "thermal_conductivity": {"method": "Calculated by the harmonic theory of Allen and Feldman, in r²SCAN+rVV10 without spin, by our plane-wave PAW DFT code. That relaxed the cell's atoms again at its volume, to 0.003 eV/Å, and found its force constants by perturbation theory, at 300 eV and Γ. They were interpolated to 4×4×4 wavevectors. The long-ranged forces of the Born charges are left out in this cell, where the filled and empty levels at that k-point, which may be a defect's, lie within 0.5 eV, and the levels there are smeared by 0.05 eV. A mode's diffusivity sums its couplings to the others by the heat flux, and we gave that sum's delta function a Gaussian's standard deviation of 0.45 meV, which is four spacings of the lower half of the modes. The modes have Bose–Einstein statistics, and the structure is frozen at every temperature. Anharmonicity, the long free paths of sound waves, any electrons' heat and a film's interfaces are left out.", "known_error": "It usually reads low, and it failed its check on changes. For about 35 chalcogenide glasses and films at room temperature, it gave a median of about 0.75 of the measured value, and 0.6 to 1.15 for eight in ten. Most bulk selenides read about 0.7, as did Ge₂Sb₂Te₅, the best-measured film, while one laboratory's films and two Te-rich glasses mostly read high. It followed the changes among bulk Ge–Ga–Se glasses, but among like tellurides it did worse than assuming none. Other temperatures are unchecked, and many such glasses soften or crystallise below 600 K.", "at_300_k_w_per_m_k": 0.211, "along_x_y_and_z_at_300_k_w_per_m_k": [0.188, 0.229, 0.214], "by_temperature_w_per_m_k": {"100 K": 0.186, "150 K": 0.2, "200 K": 0.206, "250 K": 0.209, "300 K": 0.211, "400 K": 0.212, "500 K": 0.213, "600 K": 0.214}}, "run_times": ["r²SCAN+rVV10 relaxation, perturbation theory and Allen–Feldman sums in our DFT code (103 atoms): 714 s on 16 vCPUs (AMD EPYC)."]}